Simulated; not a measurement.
{"formula": "LaIr3", "space_group": "R-3m", "property": "relaxed structure and ground state", "method": {"name": "vdW-DF-cx", "program": "VASP 6.6.1", "in_general": "The crystal is relaxed with density functional theory in VASP, a plane-wave PAW code, using vdW-DF-cx, a nonlocal van der Waals functional, with spin. DFT starts from a learned potential's guess (PET-MAD or PET-OMat) where that lies near the starting structure, and from the starting structure too where the guess goes far. A few collinear magnetic orders are tried wherever a moment survives, and the relaxation keeps the starting symmetry unless such an order lowers it. All this is at 0 K, for perfectly ordered crystals, without zero-point energy, spin–orbit coupling or a Hubbard U. VASP gives the energies, forces and stresses, and our own optimiser moves the atoms and the cell, with the stress corrected for the finite cutoff."}, "values": {"volume_Å3_per_atom": 18.22, "density_g_per_cm3": 16.3, "formation_energy_eV_per_atom": -0.505, "band_gap_eV": 0.0, "magnetic_order": "none"}, "structure": {"cell": {"a": 5.355, "c": 26.419}, "sites": [["La", "3a", 0, 0, 0], ["La", "6c", 0, 0, 0.14], ["Ir", "3b", 0, 0, 0.5], ["Ir", "6c", 0, 0, 0.3319], ["Ir", "18h", 0.1648, 0.8352, 0.4137]], "relaxed_in": "vdW-DF-cx", "starting_structure": "a calculated one from the Materials Project", "before_relaxation": {"space_group": "R-3m", "cell": {"a": 5.393, "c": 26.583}, "sites": [["La", "3a", 0, 0, 0], ["La", "6c", 0, 0, 0.1396], ["Ir", "3b", 0, 0, 0.5], ["Ir", "6c", 0, 0, 0.3313], ["Ir", "18h", 0.1641, 0.8359, 0.4134]]}}, "notes_on_the_results": {"notes": ["Relaxed LaIr₃: space group R-3m, 12 atoms in the primitive cell, 18.22 Å³ per atom, 16.30 g/cm³", "Neighbours: La1 has 18 Ir (6 at 3.09 and 12 at 3.42 Å) and 2 La at 3.70 Å. La2 has 12 Ir (6 at 3.11, 3 at 3.17 and 3 at 3.37 Å) and 4 La (3 at 3.40 and 1 at 3.70 Å). Ir1 has 6 Ir at 2.74 Å and 6 La at 3.17 Å [icosahedron]. Ir2 has 9 Ir (3 at 2.61, 3 at 2.65 and 3 at 3.09 Å) and 3 La at 3.09 Å. Ir3 has 7 Ir at 2.61 to 2.74 Å and 5 La (2 at 3.11, 1 at 3.37 and 2 at 3.42 Å) [icosahedron].", "Formation energy: −0.505 eV per atom, from double hcp La (space group P6_3/mmc) and fcc Ir (space group Fm-3m).", "Magnetism: no moments. No lower state came from starting with parallel or opposed spins.", "Band gap (vdW-DF-cx): none, so it is a metal. The density of states at the Fermi level, averaged over about 0.1 eV, is 0.94 per eV per atom."]}, "run_times": {"this_calculation": ["VASP, vdW-DF-cx single point, 13 runs (12 atoms): from 74 s (25 k-points, spin-polarised, light settings) to 6.4 min (108 k-points, spin-polarised, light settings) on 16 vCPUs, summing to 54 min.", "The learned potential PET-OMat, finite-difference Hessian to precondition DFT's relaxation (12 atoms): 8 s on 4 vCPUs (Intel Xeon).", "VASP, vdW-DF-cx relaxation (12 atoms, 108 k-points, 4 steps): 6.0 min on 16 vCPUs (Intel Xeon).", "VASP, vdW-DF-cx single point with band energies (12 atoms, 242 k-points, bands at 68 k-points): 7.3 min on 16 vCPUs (AMD EPYC).", "Together these used 18 vCPU-hours."]}}